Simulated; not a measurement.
{"formula": "MgZrPt6", "space_group": "P4/mmm", "property": "electric field gradients and quadrupole couplings", "method": {"name": "r²SCAN", "program": "dft", "known_error": "These runs use's own PAW data, which differ from the ground state's."}, "notes": ["The gradients are for atoms at rest. Vzz is the tensor's principal value of largest size. A coupling is the size of eQVzz/h, for the isotope's tabulated quadrupole moment Q (Stone, IAEA, INDC(NDS)-0833, 2021). A site's number counts its element's sites in the structure's order.", "Spin–orbit coupling is left out, which can move the gradients at and beside Pt. In our tests it moved some heavy elements' by next to nothing, and Bi's in Bi₂Se₃ by over half."], "caution": "Some of these results are doubtful; see the notes after them.", "structure": {"cell": {"a": 3.988, "c": 7.893}, "sites": [["Mg", "1a", 0, 0, 0], ["Zr", "1b", 0, 0, 0.5], ["Pt", "1c", 0.5, 0.5, 0], ["Pt", "1d", 0.5, 0.5, 0.5], ["Pt", "4i", 0, 0.5, 0.2472]], "relaxed_in": "r²SCAN", "starting_structure": "a calculated one from the Alexandria database"}, "values": {"sites": {"Mg": {"Vzz_1e21_V_per_m2": 0.13, "asymmetry": 0.0, "isotope": "25Mg", "quadrupole_coupling_size_MHz": 0.621, "highest_NQR_line_MHz": 0.186}, "Zr": {"Vzz_1e21_V_per_m2": -0.58, "asymmetry": 0.0, "isotope": "91Zr", "quadrupole_coupling_size_MHz": 2.47, "highest_NQR_line_MHz": 0.741}, "Pt1": {"Vzz_1e21_V_per_m2": -0.53, "asymmetry": 0.0, "Vzz_axis": "along c"}, "Pt2": {"Vzz_1e21_V_per_m2": -11.1, "asymmetry": 0.0, "Vzz_axis": "along c"}, "Pt3": {"Vzz_1e21_V_per_m2": -6.73, "asymmetry": 0.13, "Vzz_axis": "at right angles to c"}}}, "ground_state": {"method": "r²SCAN", "program": "dft", "energy_above_hull_meV_per_atom": 0, "magnetic_order": "none"}, "notes_on_the_results": {"notes": ["At Pt1, a coarser mesh of k-points changes the gradient by 6%.", "By Löwdin's projections in the DFT code, Pt1's d orbitals hold 9.09 electrons, and dxy + dx²−y² − (dxz + dyz)/2 − dz² is +0.15, with z along the axis of Vzz; Pt2's d orbitals hold 8.96 electrons, and dxy + dx²−y² − (dxz + dyz)/2 − dz² is +0.01, with z along the axis of Vzz; Pt3's d orbitals hold 9.02 electrons, and dxy + dx²−y² − (dxz + dyz)/2 − dz² is +0.08, with z along the axis of Vzz. These counts move charge from anions to cations, so they compare only between sites with like neighbours, and to about 0.03 electron. A positive imbalance makes Vzz more positive, but uneven p orbitals, which aren't counted, often outweigh it.", "The gradient at Pt1, Pt2 and Pt3 is what is left of large parts that cancel.", "At Mg and Zr, a coarser mesh of k-points may change the gradient by up to a quarter, or by 0.04 × 10²¹ V/m² where it is small.", "We haven't compared a gradient at Pt1, Pt2 and Pt3 with measurement, so the known error doesn't cover it."]}, "run_times": {"this_property": ["r²SCAN single point with electric field gradients (8 atoms, 3,150 k-points): 51 s on 4 vCPUs (Intel Xeon).", "r²SCAN single point with electric field gradients on a coarser k-mesh as a check (8 atoms, 1,440 k-points): 72 s on 4 vCPUs (Intel Xeon).", "r²SCAN single point (8 atoms, 810 k-points): 22 s on 4 vCPUs (AMD EPYC).", "Together these used 9.7 vCPU-minutes."]}}